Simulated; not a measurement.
{"defect": "a vacancy of N", "passivant": "OH", "place": "1.2 Å into the amorphous Si₃N₄ from interface 1, the Ga face, (0001), of GaN under Si₃N₄", "stack": "Si₃N₄ on the polar faces of GaN", "series": ["the passivants of one N vacancy (at N253, a vacancy of N) in a stack of Si₃N₄ on the polar faces of GaN, by the passivant", "OH, at the vacancy that N253 leaves in a stack of Si₃N₄ on the polar faces of Al₀.₂₅Ga₀.₇₅N, and in stacks of the same bonding, by the channel's share of Al"], "model": "The clean cell has 292 atoms and is 11.5 × 11.5 Å in the plane. It repeats 12 Å of GaN and 11 Å of amorphous Si₃N₄, with no vacuum. In the plane the GaN has r²SCAN's lattice constant (a = 3.184 Å). The film is one small network of about 3.0 g/cm³, which stands in for the glass. 10% of its atoms are H, which its band edges and permittivity leave out. Interface 1 has 13 Ga–N bonds to the film. Interface 2 has seven N–Si bonds to the film, with three threefold N atoms left unbonded to it. Both faces' bonding was chosen by counting electrons, to fill every bond and to offset the crystal's polarisation. In r²SCAN the highest filled level, which lies mostly on N in the film, is 0.4 eV over the channel's valence edge. The cell has one twofold N atom, five fourfold N atoms and one fivefold Si atom. The cell is one of 48 networks that were annealed by switching bonds under a model of springs, with 21 H atoms on chosen sorts of site. The learned potential PET-MAD relaxed the lowest, and r²SCAN chose among eight for a low energy, a clean gap, a small field in the channel and a usual density. The cell was aged until 47 anneals and pushes with PET-MAD proposed nothing that r²SCAN put 0.01 eV lower. r²SCAN then relaxed its atoms and its period. A real interface has many local structures, and this is only one.", "method": "Plane-wave PAW DFT in our DFT code, with waves that fade out about a cutoff of 510 eV and end at 561, the one k-point (¼, ¼, ¼) and 0.01 eV of Gaussian smearing. The meta-GGA r²SCAN and the screened hybrid HSE06 each relaxed all the atoms, at a fixed lattice. The learned potential PET-MAD, which knows no charge, relaxed 72 starts of the bare defect and 94 with the passivant, and proposed their forms. Rough neutral single points, and then the relaxed states' orbitals, suggested which charges could be stable with the Fermi level between about 0.0 and 4.8 eV on HSE06's scale below. No charge past ±4 was tried, nor past ±2 in a cell that differs from the clean one only by an O atom or an added H. r²SCAN relaxed the likeliest forms, and any that were built by rule, with the charge +3, +2, +1, 0, −1, −2, −3 or −4 when bare and +2, +1 or 0 with the passivant. In each charge that the bare defect or the passivated one held, it also relaxed any new form among the lowest two that another learned potential found from those forms and 32 or more distortions. For the bare and the passivated defect that search had two rounds, whose starts and forms are counted together, repeats included. The second had more and other distortions, and handed up to twice as many forms to r²SCAN. HSE06 relaxed the lowest of them, and further starts. Each charge's lowest state was then solved again with a free spin and a search for lower electronic states. A charge counts only if it stays at the defect, and its periodic images are removed by this study's own solution of Komsa and Pasquarello's model for layered dielectrics. The single points are only of the charges that HSE06 holds. So small a cell can't show a shallow level. A layer's band edges are calculated apart, in the same functional on a k-mesh, and lined up by the potential at its inner atoms. They are the bulk material's, and lack a thin layer's confinement, though a monolayer's are those of the lone sheet. A crystal's have r²SCAN's shift from spin–orbit coupling, which nothing else has, and a glass's lie in the tails of its bands. No energy has vibrations or temperature.", "known_errors": "Against 10 measured activation energies of H₂'s reaction with dangling bonds and of the H's loss, with zero-point terms, HSE06 was 0.35 eV off on average (16% of their size). That missed our marks, but beat predicting no change between like cases. The others' mean misses were: HISS 0.36 eV (17%), r²SCAN 0.39 eV (18%). At the Si and Ge of a channel, its barriers counted from H₂ in the gas were on average 0.33 eV too low (21%), and its energies to free an H atom 0.48 eV too high (18%). Some of the measured barriers count from H₂ dissolved in the oxide, which could move that first error by 0.1 eV (6%) either way. Those are all in Si, SiGe, SiC or SiO₂, and no other material's, passivant's or step's energy was checked. r²SCAN's anharmonic X–H stretches were on average 2.6% from 12 measured ones, some of them on free surfaces. That failed our check, as it did no better between like cases than predicting no change. Against 10 measured levels of dangling bonds at Si and SiC under SiO₂, HSE06 was 0.58 eV off on average (28% of the gap). That failed our check, as it did no better between like cases than predicting no change. On Si its +1/0 levels were on average 0.31 eV too low (28%), and its 0/−1 levels 0.13 eV too high (12%). On SiC those of a C adatom over a second-layer C, which may not be the measured centre, were 2.01 eV too high (62%). On the hollow site, which was tried afterwards, its +1/0 level was 0.43 eV too low (13%), and its 0/−1 level 0.92 eV too high (28%). Against 46 measured levels of main-group defects in bulk crystals, placed in the middle of such stacks' channels, HSE06 gave a value for 43, and was 0.13 eV off on average (7% of the gap). That missed our marks, but beat predicting no change between like cases. Against 24 measured levels of transition metals placed likewise, HSE06 was 0.18 eV off on average (13% of the gap). That passed our check. Against 9 measured levels in insulators, which are less surely assigned, HSE06 gave a value for 7, and was 0.54 eV off on average (8% of the insulator's calculated gap), mostly too low. That missed our marks, but beat predicting no change between like cases. Against 36 measured valence offsets at insulators, HSE06 was 0.73 eV off on average (36% of their size), mostly too low. That missed our marks, but beat predicting no change between like cases. HSE06's isotropic hyperfine couplings were a median of 22% from 9 measured ones. That missed our marks, but beat predicting no change between like cases. This stack's HSE06 barrier for holes from amorphous Si₃N₄ into GaN, at its (0001) face, is 0.10 eV (23%) over the median of 4 laboratories' measurements, which span 1.6 eV. This stack's HSE06 barrier for holes from GaN into amorphous Si₃N₄, at its (000-1) face, is 0.51 eV (11% of the latter layer's calculated gap) under the median of 2 laboratories' measurements. At the nitride's K centre (a dangling bond on Si with three N behind it), HSE06 had the neutral's spin on that Si, as measured, at 6 of 6 sites, and the measured negative U at 2 of 6 sites (with no value at 1). The mean of its two levels was 1.22 eV too low (27% of the gap). This is no independent check. A 4×4 k-mesh moved r²SCAN's formation energies of seven defects by up to 0.03 eV (about 1%) in a stack on Si that is 12 Å wide, and a Si vacancy's by 0.18 eV (about 5%) in one of 11 Å. The search for forms had one round unless the method says two, and it can miss a lower one, above all in a glass. After one round, a harder search put some charge over 0.1 eV lower in r²SCAN in 18 of 70 random defects, by 0.55 eV on average (19% of those formation energies) and up to 1.3. After two, a third round did so in 8 of 50 others, by 0.47 eV on average (23% of those formation energies) and up to 1.0. A state with fewer than two unpaired electrons had our DFT code's light search for lower electronic states, and its standard one lowered none of 180 such states. In 139 defects, VASP's r²SCAN levels on the same structures differed by 0.02 eV on average (0.8% of the first layer's HSE06 gap). In 73 cases drawn at random, a wider search from another seed found a passivated form over 0.1 eV lower in r²SCAN for 21, by up to 3.44 eV (74% of its binding energy). In 69 cases, VASP's r²SCAN binding energy on the same structures differed by 0.03 eV on average (0.5%).", "notes": ["In HSE06's charge +2 the group has come apart, as H294 has left it.", "In HSE06's charge +1 the group has come apart, as H294 has left it.", "In HSE06's charge 0 the group has come apart, as H294 has left it.", "In HSE06 the valence band of amorphous Si₃N₄ reaches into the gap of GaN, to 0.50 eV, so a level or a Fermi level under that lies in that band.", "Bare: The defect may have further levels in its own layer's wider gap, since a charge whose orbital lies in the bands of GaN can't be kept on it here.", "Bare: A level within about 1 eV of an edge of amorphous Si₃N₄ may be that of a carrier which the glass traps by itself, beside the defect.", "With the passivant: In charge 0 the atoms ended in different forms in HSE06 and r²SCAN, so part of their difference is one of structure.", "With the passivant: The defect may have further levels in its own layer's wider gap, since a charge whose orbital lies in the bands of GaN can't be kept on it here."], "conventions": "Edges, levels and orbitals count from each functional's own valence edge of GaN, where that layer comes nearest to the bare defect. A built-in field makes that edge vary with depth, which moves any energy that changes the charge. A binding energy is what it takes to remove the passivant, and a reaction energy is negative where passivation gives energy off. An energy at an edge or at mid-gap has the Fermi level there in GaN, and each defect in its lowest held charge. Atoms keep their numbers in the clean stack, added ones follow those, and z runs across the layers. Each near atom is at its periodic image nearest the defect, so a bond may cross the cell's edge. An IAO charge is an atom's charge in our DFT code's intrinsic atomic orbitals.", "band_edges_eV": {"HSE06": {"GaN": {"valence": 0.0, "conduction": 3.21}, "amorphous Si₃N₄": {"valence": 0.5, "conduction": 4.94}}, "HISS": {"GaN": {"valence": 0.0, "conduction": 4.06}, "amorphous Si₃N₄": {"valence": 0.4, "conduction": 5.68}}, "TASK": {"GaN": {"valence": 0.0, "conduction": 3.11}, "amorphous Si₃N₄": {"valence": 0.57, "conduction": 5.08}}, "r²SCAN": {"GaN": {"valence": 0.0, "conduction": 2.36}, "amorphous Si₃N₄": {"valence": 0.56, "conduction": 4.12}}, "G₀W₀ from HSE06, in the bulk crystal, on HSE06's scale, with no like correction to the defect's levels": {"known_error": "G₀W₀'s edges aren't shown to be better than the hybrids'. It has no vertex terms or vibrations, its gap of Si is 1.41 eV, or 26% over the 1.12 measured at room temperature, and a start from r²SCAN made seven crystals' gaps 6 to 15% narrower.", "GaN": {"valence": -0.8, "conduction": 3.11}}}, "binding_energy_eV": {"against a free OH radical": {"with both in charge +2": {"HSE06": 7.55, "HISS": 8.04, "r²SCAN": 7.65}, "with both in charge +1": {"HSE06": 5.39, "HISS": 5.79, "r²SCAN": 5.55}, "with both in charge 0": {"HSE06": 6.14, "HISS": 6.53, "r²SCAN": 6.27}, "at the conduction edge": {"HSE06": 5.82, "HISS": 5.83, "r²SCAN": 6.21}}}, "effect on the gap of GaN": {"bare, it has a deep level in the gap; with the passivant, it has a deep level in the gap": ["HSE06", "HISS", "TASK", "r²SCAN"]}, "lowest_held_charges_as_the_Fermi_level_rises_through_that_gap": {"bare": {"HSE06": ["+3", "+1", "0", "−1"], "HISS": ["+3", "+1", "0", "−1"], "TASK": ["+3", "+1", "0", "−1"], "r²SCAN": ["+3", "+1", "0", "−1"]}, "passivated": {"HSE06": ["+2", "0"], "HISS": ["+2", "0"], "TASK": ["+2", "0"]}}, "charge_transition_levels_eV": {"bare": {"+3/+2, which are never the lowest together in HSE06": {"HSE06": 1.16, "HISS": 1.6, "TASK": 0.62, "r²SCAN": 0.5}, "+3/+1": {"HSE06": 0.86, "HISS": 1.26, "TASK": 0.3, "r²SCAN": 0.25}, "+2/+1, which are never the lowest together in HSE06": {"HSE06": 0.56, "HISS": 0.92, "TASK": -0.02, "r²SCAN": -0.01}, "+1/0": {"HSE06": 2.71, "HISS": 3.15, "TASK": 2.38, "r²SCAN": 2.13}, "0/−1": {"HSE06": 2.89, "HISS": 3.35, "TASK": 2.46, "r²SCAN": 2.31}}, "passivated": {"+2/+1, which are never the lowest together in HSE06": {"HSE06": 2.72, "HISS": 3.17, "TASK": 2.31, "r²SCAN": 2.09}, "+1/0, which are never the lowest together in HSE06": {"HSE06": 1.97, "HISS": 2.41, "TASK": 1.54, "r²SCAN": 1.41}}}, "agreement_of_the_functionals": {"spread_of_the_binding_energy_at_mid-gap": "0.47 eV, or 7% of HSE06's binding energy", "all_give_the_reaction_with_the_elements_one_sign": true}, "bare_at_mid-gap_in_HSE06": [{"charge": "+1", "net_spin_moment_mu_B": 0, "atoms": [{"atom": "Si211", "bonds_angstrom": {"N276": 1.698, "N275": 1.735, "N151": 1.791}, "bond_angles_degrees": [110.1, 110.7, 115.5], "iao_charge": 1.22, "iao_charge_in_the_clean_stack": 1.47}, {"atom": "Si198", "bonds_angstrom": {"N243": 1.707, "N238": 1.724, "N262": 1.749}, "bond_angles_degrees": [103.1, 106.7, 125.3], "iao_charge": 1.23, "iao_charge_in_the_clean_stack": 1.47}, {"atom": "Ga149", "bonds_angstrom": {"N135": 1.946, "N133": 1.954, "N123": 1.958}, "bond_angles_degrees": [106.2, 109.8, 110.7], "iao_charge": 0.58, "iao_charge_in_the_clean_stack": 0.84}], "distances_across_the_defect_angstrom": {"Si198–Ga149": 2.87, "Si211–Ga149": 2.91, "Si211–Si198": 3.05}, "largest_move_of_a_host_atom_angstrom": {"within 5 Å": 0.14, "beyond": 0.04}, "localised_orbitals": [{"eV": 3.34, "spin": "both", "filling": 0.0, "share_on_the_near_atoms": 0.83, "largest_shares": {"Si211": 0.26, "Si198": 0.21, "Ga149": 0.09, "N276": 0.07}}, {"eV": 4.19, "spin": "both", "filling": 0.0, "share_on_the_near_atoms": 0.4, "largest_shares": {"Ga149": 0.1, "Si198": 0.08, "Si211": 0.05, "N135": 0.04}}], "included_correction_for_periodic_images_eV": 0.12}], "passivated_in_HSE06": [{"charge": "+2", "net_spin_moment_mu_B": 0, "atoms": [{"atom": "O293", "bonds_angstrom": {"Si211": 1.741, "Si198": 1.756, "Ga149": 2.038}, "bond_angles_degrees": [111.7, 111.9, 119.1], "iao_charge": -0.81}, {"atom": "H294", "bonds_angstrom": {"N155": 1.031}, "iao_charge": 0.3}, {"atom": "N155", "bonds_angstrom": {"H294": 1.031, "H156": 1.041, "Si215": 1.839, "Ga150": 2.109}, "bond_angles_degrees": [95.1, 95.1, 103.4, 109.2, 111.4, 134.3], "iao_charge": -0.81, "iao_charge_in_the_clean_stack": -0.91}, {"atom": "Si231", "bonds_angstrom": {"N278": 1.617, "N266": 1.723, "N280": 1.729, "N169": 1.873}, "bond_angles_degrees": [84.9, 86.0, 115.5, 116.1, 119.0, 128.8], "iao_charge": 1.47, "iao_charge_in_the_clean_stack": 1.49}, {"atom": "Si201", "bonds_angstrom": {"H160": 1.563, "N272": 1.718, "N241": 1.808, "N157": 1.944}, "bond_angles_degrees": [95.7, 101.8, 103.2, 104.9, 107.9, 138.0], "iao_charge": 1.3, "iao_charge_in_the_clean_stack": 1.39}, {"atom": "N278", "bonds_angstrom": {"Si231": 1.617, "Si215": 1.68}, "bond_angles_degrees": [114.6], "iao_charge": -1.16, "iao_charge_in_the_clean_stack": -1.15}], "new_bonds_angstrom": {"Ga149–O293": 2.04, "N155–H294": 1.03, "H160–Si201": 1.56, "N169–Si231": 1.87, "Si198–O293": 1.76, "Si211–O293": 1.74}, "broken_bonds_angstrom": {"N155–Si231": 3.27, "Si201–N278": 2.66}, "largest_move_of_a_host_atom_angstrom": {"within 5 Å": 0.79, "beyond": 0.24}, "included_correction_for_periodic_images_eV": 0.42, "near_atoms_angstrom": {"O293": [-0.24, -0.93, 0.01], "Ga149": [-0.13, -0.79, -2.02], "Si211": [1.09, -1.85, 0.67], "Si198": [-1.87, -1.28, 0.56], "H294": [-2.09, 1.21, 0.16], "H156": [-0.97, 2.14, 0.88], "N135": [0.33, 1.04, -2.28], "N155": [-1.77, 2.19, 0.22], "N242": [0.44, 1.97, 2.07], "N262": [-1.74, -0.73, 2.2], "N276": [2.64, -1.48, 0.11], "Ga142": [2.19, 1.43, -1.61], "N240": [2.82, 1.18, 0.34], "Ga150": [-1.11, 2.29, -1.79], "N275": [0.84, -1.86, 2.38], "N238": [-3.22, -0.41, -0.06], "Si229": [2.14, 1.94, 1.64], "N151": [0.61, -3.43, -0.03], "N243": [-2.09, -2.88, 0.03], "Si215": [-3.25, 2.8, 1.11], "N169": [-1.04, -4.55, 2.08], "N280": [-0.45, 4.71, 2.38], "N272": [-4.52, 3.02, -0.01], "N278": [-3.2, 4.3, 1.88], "Si231": [-1.89, 5.18, 1.54], "N266": [-1.23, -5.69, -0.06], "H160": [4.57, 3.99, -0.11], "N241": [5.36, 3.23, 2.27], "Si201": [-5.61, 4.09, 0.77], "N157": [-4.72, -5.56, 0.23]}}, {"charge": "+1", "net_spin_moment_mu_B": 1, "atoms": [{"atom": "O293", "bonds_angstrom": {"Si211": 1.707, "Si198": 1.715, "Ga149": 2.226}, "bond_angles_degrees": [112.4, 112.9, 122.6], "iao_charge": -0.85}, {"atom": "H294", "bonds_angstrom": {"N135": 1.021}, "iao_charge": 0.3}, {"atom": "Ga120", "bonds_angstrom": {"N97": 1.933, "N105": 1.936, "N104": 1.939}, "bond_angles_degrees": [110.3, 112.2, 112.3], "iao_charge": 0.63, "iao_charge_in_the_clean_stack": 0.85}, {"atom": "N135", "bonds_angstrom": {"H294": 1.021, "Ga150": 1.966, "Ga149": 1.981, "Ga142": 1.995}, "bond_angles_degrees": [100.3, 102.2, 103.3, 109.3, 111.0, 126.9], "iao_charge": -0.81, "iao_charge_in_the_clean_stack": -0.83}], "new_bonds_angstrom": {"N135–H294": 1.02, "Ga149–O293": 2.23, "Si198–O293": 1.72, "Si211–O293": 1.71}, "broken_bonds_angstrom": {"Ga120–N135": 3.25}, "largest_move_of_a_host_atom_angstrom": {"within 5 Å": 1.01, "beyond": 0.15}, "hirshfeld_spins": {"Ga120": 0.33, "Ga149": 0.15, "N104": 0.09, "N135": 0.08}, "hyperfine_couplings_MHz": [{"atom": "Ga120", "isotope": "Ga-69", "isotropic": 1185.9, "principal_values": [1089.2, 1091.1, 1377.5]}, {"atom": "Ga149", "isotope": "Ga-69", "isotropic": 131.9, "principal_values": [94.0, 96.0, 205.7]}, {"atom": "N135", "isotope": "N-14", "isotropic": 58.3, "principal_values": [55.2, 55.5, 64.2]}, {"atom": "H294", "isotope": "H-1", "isotropic": 43.1, "principal_values": [38.5, 41.4, 49.5]}], "included_correction_for_periodic_images_eV": 0.12}, {"charge": "0", "net_spin_moment_mu_B": 0, "atoms": [{"atom": "O293", "bonds_angstrom": {"Si211": 1.668, "Si198": 1.679}, "bond_angles_degrees": [125.0], "iao_charge": -0.89}, {"atom": "H294", "bonds_angstrom": {"N135": 1.017}, "iao_charge": 0.29}, {"atom": "Ga120", "bonds_angstrom": {"N97": 1.981, "N105": 1.985, "N104": 2.002, "Ga149": 2.446}, "bond_angles_degrees": [82.0, 105.4, 108.4, 108.5, 123.4, 124.1], "iao_charge": 0.48, "iao_charge_in_the_clean_stack": 0.85}, {"atom": "N135", "bonds_angstrom": {"H294": 1.017, "Ga150": 1.944, "Ga142": 1.969, "Ga149": 2.021}, "bond_angles_degrees": [102.8, 103.1, 104.4, 107.3, 113.5, 125.9], "iao_charge": -0.82, "iao_charge_in_the_clean_stack": -0.83}], "new_bonds_angstrom": {"Ga120–Ga149": 2.45, "N135–H294": 1.02, "Si198–O293": 1.68, "Si211–O293": 1.67}, "broken_bonds_angstrom": {"Ga120–N135": 3.28}, "largest_move_of_a_host_atom_angstrom": {"within 5 Å": 1.16, "beyond": 0.22}, "localised_orbitals": [{"eV": 1.23, "spin": "both", "filling": 1.0, "share_on_the_near_atoms": 0.31, "largest_shares": {"Ga120": 0.26, "Ga149": 0.19, "N104": 0.11, "N135": 0.07}}], "included_correction_for_periodic_images_eV": -0.01}], "hydrogen's_vibrations_in_r²SCAN": {"charge": "+2", "stretches_with_only_that_bond's_atoms_moving_per_cm": [{"bond": "N155–H294", "length_angstrom": 1.033, "with_H": {"harmonic": 3202, "anharmonic_fundamental": 2986}, "with_D": {"harmonic": 2339, "anharmonic_fundamental": 2224}}]}, "higher_forms_with_the_passivant": {"charge +2": {"HSE06": [{"eV_higher": 0.15, "net_spin_moment_mu_B": 0, "new_bonds_angstrom": {"Ga149–O293": 2.05, "N155–H294": 1.01, "H156–N242": 1.01, "Si198–O293": 1.76}, "broken_bonds_angstrom": {"N155–H156": 2.64}}], "r²SCAN": [{"eV_higher": 0.11, "net_spin_moment_mu_B": 0, "new_bonds_angstrom": {"Ga149–O293": 2.05, "N155–H294": 1.01, "H156–N242": 1.01, "Si198–O293": 1.76}, "broken_bonds_angstrom": {"N155–H156": 2.64}}, {"eV_higher": 0.15, "net_spin_moment_mu_B": 0, "new_bonds_angstrom": {"Ga149–O293": 2.04, "N155–H294": 1.04, "N169–Si231": 1.86, "Si198–O293": 1.76}, "broken_bonds_angstrom": {"N155–Si231": 3.09}}, {"eV_higher": 0.2, "net_spin_moment_mu_B": 0, "new_bonds_angstrom": {"Ga149–O293": 2.05, "N155–H294": 1.01, "H156–N242": 1.02, "N169–Si231": 1.88, "Si198–O293": 1.76, "Si211–O293": 1.74}, "broken_bonds_angstrom": {"N155–H156": 2.09, "N155–Si231": 3.04}}, {"eV_higher": 0.27, "net_spin_moment_mu_B": 0, "new_bonds_angstrom": {"Ga149–O293": 2.06, "N169–Si231": 1.9, "Si198–O293": 1.72, "N238–H294": 1.02}, "broken_bonds_angstrom": {"N155–Si231": 3.14}}, {"eV_higher": 0.31, "net_spin_moment_mu_B": 0, "new_bonds_angstrom": {"Ga149–O293": 2.05, "N155–H294": 1.02, "H156–N242": 1.04, "N169–Si231": 1.89, "Si198–O293": 1.76, "Si211–O293": 1.74}, "broken_bonds_angstrom": {"N155–H156": 1.79, "N155–Si231": 3.17}}, {"eV_higher": 0.43, "net_spin_moment_mu_B": 0, "new_bonds_angstrom": {"N135–H294": 1.03, "Ga149–O293": 2.03, "Si211–O293": 1.74}, "broken_bonds_angstrom": {"Ga120–N135": 3.36}}, {"eV_higher": 0.78, "net_spin_moment_mu_B": 0, "new_bonds_angstrom": {"Ga149–O293": 2.02, "H159–H294": 0.77, "Si198–O293": 1.76}, "broken_bonds_angstrom": {"Ga136–H159": 2.3}}]}, "charge +1": {"r²SCAN": [{"eV_higher": 0.71, "net_spin_moment_mu_B": 1, "new_bonds_angstrom": {"Ga149–O293": 2.03, "H159–H294": 0.78, "Si198–O293": 1.76}, "broken_bonds_angstrom": {"Ga136–H159": 2.04}}]}, "charge 0": {"HSE06": [{"eV_higher": 0.14, "net_spin_moment_mu_B": 0, "new_bonds_angstrom": {"Ga149–O293": 2.03, "Si198–O293": 1.76, "Si211–O293": 1.76, "Si229–H294": 1.51}, "broken_bonds_angstrom": {"Si229–N285": 2.82}}], "r²SCAN": [{"eV_higher": 0.25, "net_spin_moment_mu_B": 0, "new_bonds_angstrom": {"Ga149–O293": 2.07, "Ga150–H294": 1.68, "Si198–O293": 1.76}}, {"eV_higher": 0.37, "net_spin_moment_mu_B": 0, "new_bonds_angstrom": {"Ga149–O293": 2.04, "Ga150–H294": 1.55, "Si198–O293": 1.76, "Si211–O293": 1.73}, "broken_bonds_angstrom": {"Ga150–N155": 2.62}}]}}, "run_times": ["r²SCAN relaxation in our DFT code, 35 runs (291 to 292 atoms): 60 to 1,268 s each on 16 vCPUs (AMD EPYC, Intel Xeon).", "search of the defect's forms with the learned potential PET-MAD, 4 runs (291 to 293 atoms): 485 to 997 s each on 16 vCPUs (AMD EPYC).", "r²SCAN single point with a search for lower states in our DFT code, 7 runs (291 to 292 atoms): 124 to 304 s each on 16 vCPUs (AMD EPYC, Intel Xeon).", "r²SCAN rough single points on the proposed forms in our DFT code, 11 runs (291 to 293 atoms): 73 to 264 s each on 16 vCPUs (AMD EPYC, AMD EPYC 9755, Intel Xeon 6975P-C, Intel Xeon Platinum 8375C, Intel Xeon Platinum 8488C).", "relaxations with a learned potential, and not DFT, 15 runs (291 to 293 atoms): 6 to 21 s each on one shared H100.", "HSE06 relaxation in our DFT code, 5 runs (291 to 292 atoms): 331 to 752 s each on 16 vCPUs (AMD EPYC, Intel Xeon).", "HSE06 single point with a search for lower states in our DFT code (292 atoms): 599 s on 32 vCPUs (AMD EPYC).", "HSE06 relaxation in our DFT code, 4 runs (291 atoms): 24 to 31 s each on one H200.", "HSE06 single point with a search for lower states in our DFT code, 5 runs (291 atoms): 36 to 48 s each on one H200.", "HISS single point with a search for lower states in our DFT code, 5 runs (291 atoms): 49 to 68 s each on one H200.", "HISS single point with a search for lower states in our DFT code (292 atoms): 620 s on 32 vCPUs (AMD EPYC).", "TASK single point with a search for lower states in our DFT code, 7 runs (291 to 293 atoms): 135 to 357 s each on 16 vCPUs (AMD EPYC, AMD EPYC 9755, Intel Xeon).", "r²SCAN relaxation in our DFT code, 25 runs (292 to 293 atoms): 11 to 52 s each on one H100.", "r²SCAN single point with a search for lower states in our DFT code, 3 runs (293 atoms): 13 to 18 s each on one H100.", "HSE06 relaxation in our DFT code, 5 runs (293 atoms): 17 to 29 s each on one H100.", "HSE06 single point with a search for lower states in our DFT code, 3 runs (293 atoms): 39 to 58 s each on one H100.", "HISS single point with a search for lower states in our DFT code, 3 runs (293 atoms): 53 to 67 s each on one H100.", "TASK single point with a search for lower states in our DFT code, 2 runs (293 atoms): 13 to 18 s each on one H100.", "r²SCAN displacements of hydrogen in our DFT code (293 atoms): 443 s on 16 vCPUs (AMD EPYC 9755)."]}